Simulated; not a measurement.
{"formula": "ScHfIrPd", "space_group": "F-43m", "property": "relaxed structure and formation energy", "method": {"name": "r²SCAN", "program": "our DFT code", "known_error": "On alloys and other crystals with few anions or none in our tests, it missed measured formation enthalpies by 0.05 eV per atom and volumes by 1.5% on average. Its competing phases and elements may have used any of our builds. Put on one zero, their energies agreed within 0.13 meV per atom in nine of ten, but about one magnetic run in fifty ended in another state."}, "notes": ["A learned potential took the relaxation's first steps, and DFT finished it. No distortion of lower symmetry was looked for, except any that an order of spins or orbitals brings, so the crystal may be unstable against one.", "The values with spin–orbit coupling rest on a further run, with no atom moved. All the others leave it out.", "The hull is built from a list of measured and predicted phases of these elements, in the same method. Most of those were relaxed by a learned potential and then loosely by DFT, which in a few left the potential's cell as it was.", "In our tests the cohesive energies of 22 transition metals missed by 0.4 eV per atom on average, and a compound carries its elements' errors in proportion.", "The states at the Fermi level are averaged over about 0.1 eV.", "Our list of phases has no other structure of this formula, so none was compared."], "values": {"formation_energy_eV_per_atom": -0.952, "energy_above_hull_meV_per_atom": 29, "cohesive_energy_eV_per_atom": 6.36, "band_gap_eV": 0.0, "states_at_fermi_level_per_eV_per_atom": 0.56, "unenhanced_sommerfeld_coefficient_mJ_per_K2_per_mol_of_atoms": 1.33, "density_g_per_cm3": 12.42, "volume_Å3_per_atom": 17.46, "magnetic_order": "none", "formation_energy_with_spin_orbit_eV_per_atom": -0.951, "band_gap_with_spin_orbit_eV": 0.0, "states_at_fermi_level_with_spin_orbit_per_eV_per_atom": 0.54, "dimensions_of_bonding": 3, "is_polar": false, "nearest_neighbours_Å": {"Hf–Ir": 2.83, "Sc–Ir": 2.83, "Sc–Pd": 2.83}, "neighbours": {"Sc": "4 Ir at 2.83 Å, 4 Pd at 2.83 Å and 6 Hf at 3.27 Å", "Hf": "4 Ir at 2.83 Å, 4 Pd at 2.83 Å and 6 Sc at 3.27 Å", "Ir": "4 Hf at 2.83 Å, 4 Sc at 2.83 Å and 6 Pd at 3.27 Å", "Pd": "4 Sc at 2.83 Å, 4 Hf at 2.83 Å and 6 Ir at 3.27 Å"}, "lowest_mixture_of_other_formulas": [{"formula": "HfIr", "space_group": "Cmcm", "share_of_atoms": 0.5, "formation_energy_eV_per_atom": -1.053, "structure_is_by_analogy": true}, {"formula": "ScPd", "space_group": "Pm-3m", "share_of_atoms": 0.5, "formation_energy_eV_per_atom": -0.908, "structure_is_from": "the Materials Project"}], "energy_above_that_mixture_meV_per_atom": 29}, "structure": {"cell": {"a": 6.537}, "sites": [["Sc", "4a", 0, 0, 0], ["Hf", "4b", 0.5, 0.5, 0.5], ["Ir", "4c", 0.25, 0.25, 0.25], ["Pd", "4d", 0.75, 0.75, 0.75]], "relaxed_in": "r²SCAN", "before_relaxation": {"source": "a calculated one from the Alexandria database", "space_group": "F-43m", "cell": {"a": 6.571}, "sites": [["Sc", "4a", 0, 0, 0], ["Hf", "4b", 0.5, 0.5, 0.5], ["Ir", "4c", 0.25, 0.25, 0.25], ["Pd", "4d", 0.75, 0.75, 0.75]]}}, "repeats": [{"of": "relaxation and ground state", "report": ["VASP relaxed ScHfIrPd again in r²SCAN, from our DFT code's structure but with its own starting spins, with VASP's own PAW files and energies of the elements. Our DFT code's values are in brackets.", "It has space group F-43m, with a = 6.532 Å (6.537 Å).", "Formation energy: −0.962 eV per atom (−0.952).", "Volume: 17.42 Å³ per atom (17.46).", "Gap: 0.00 eV (0.00)."], "run_times": {"this_calculation": ["The learned potential PET-OMat, finite-difference Hessian to precondition DFT's relaxation, 2 runs (4 atoms): 9 s each on 4 vCPUs (AMD EPYC)."]}}], "notes_on_the_results": {"notes": ["The formation energy is relative to hcp Sc (ferromagnetic in r²SCAN, unlike the real metal; the moments lower that metal by about 40 meV per Sc atom), hcp Hf, fcc Ir and fcc Pd (ferromagnetic in r²SCAN, unlike the real metal; the moments lower that metal by about 10 meV per Pd atom).", "No lower state came from starting with parallel or opposed spins."]}, "run_times": {"relaxation_and_ground_state": ["The learned potential PET-MAD, first guess at the structure, which DFT may not use (4 atoms): 12 s on 4 vCPUs (AMD EPYC).", "Our DFT code, r²SCAN single point, 7 runs: from 6 s (4 atoms, 5×5×5 k-mesh, spin-polarised) to 17 s (8 atoms, 256 k-points, spin-polarised, light settings) on 4 vCPUs (AMD EPYC), summing to 67 s.", "Our DFT code, r²SCAN relaxation, 2 runs (4 atoms, 4 steps): 9 s (8×8×8 k-mesh) and 23 s (15×15×15 k-mesh) on 4 vCPUs (AMD EPYC).", "Our DFT code, r²SCAN single point with band energies (4 atoms, 9×9×9 k-mesh, bands at 108 k-points): 8 s on 4 vCPUs (AMD EPYC).", "Our DFT code, r²SCAN single point with density of states (4 atoms, 2,000 k-points): 14 s on 4 vCPUs (AMD EPYC).", "Our DFT code, r²SCAN+SOC single point with density of states (4 atoms, 2,000 k-points): 13 s on 16 vCPUs (AMD EPYC).", "Together these used 12 vCPU-minutes."]}}